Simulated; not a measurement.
{"formula": "Sr2ZnP2", "space_group": "Ibam", "property": "point defect", "of": {"defect": "P vacancy"}, "method": {"name": "HSE06 supercell at one k-point, with the atoms held where r²SCAN+rVV10 left them after a search in PBEsol, and corrected for its size", "program": "VASP 6.6.1, with our DFT code for the band gap and the permittivities, and pydefect 0.10.1 for the correction", "known_error": "Seven anion vacancies' levels were 0.5 eV from measured ones on average."}, "notes": ["Charges from +3 to +1 were calculated, in a supercell of 50 atoms whose images lie 11.6 Å apart. There, at one mean-value k-point, away from Γ, VASP relaxed seven defect structures with PBEsol, and then, with r²SCAN+rVV10, the best at each charge that the defect held. A relaxation stops, often at its first step in the second functional, once it is predicted to gain under 4 meV more in the first or 8 meV in the second, and that gain is counted. One that runs out of steps may have up to 50 meV left. The size correction (after Kumagai and Oba) uses a static permittivity of 14 to 21 by axis."], "caution": "Some of these results are doubtful; see the notes after them.", "values": {"host_band_gap_eV": 1.4, "stable_charges": [2, 1, 0], "further_charges_may_be_stable": true, "transition_levels": [{"charges": "+2/+1", "above_valence_band_eV": 0.26, "below_conduction_band_eV": 1.14}, {"charges": "+1/0", "above_valence_band_eV": null, "below_conduction_band_eV": null}]}, "structure": {"cell": {"a": 6.443, "b": 12.456, "c": 6.173}, "sites": [["Sr", "8j", 0.1912, 0.3594, 0], ["Zn", "4a", 0, 0, 0.25], ["P", "8j", 0.2089, 0.1109, 0]], "relaxed_in": "r²SCAN+rVV10", "starting_structure": "a calculated one from the Open Quantum Materials Database"}, "ground_state": {"method": "r²SCAN+rVV10", "program": "our DFT code", "energy_above_hull_meV_per_atom": 0, "magnetic_order": "none"}, "notes_on_the_results": {"notes": ["VASP then ran HSE06 on three of the defect's structures and on the perfect cell, with the atoms held. Those are the states that were stable in r²SCAN or might become so, and the hybrid hasn't tested any other charge. The valence-band top is the perfect cell's highest level, moved by r²SCAN's step from its k-point to the true top, and the gap of 1.4 eV is HSE06's by our DFT code.", "As the Fermi level rises through the gap, the defect's charge goes from +2 to +1, then 0. (+2/+1) lies 0.26 eV above the valence-band top and 1.14 eV below the conduction-band bottom. (+1/0) isn't settled: at a charge of 0, its electron might trap itself in so polar a crystal, and no distortion that would trap it was calculated. It isn't known whether the defect can turn negative.", "Counting from the valence-band top, the study from r²SCAN+rVV10's energies, in the same gap, has (+2/+1) at 0.26 eV; (+1/0) not settled.", "At a charge of +2, with one unpaired electron, its 2 nearest Zn (at first 2.47 Å away) move about 0.1 Å outwards. At a charge of +1, its 2 nearest Zn (at first 2.47 Å away) move about 0.25 Å inwards.", "That near the valence-band top, and at so high a charge, (+2/+1) may not lie in the gap at all, given the error of the correction for the cell's size.", "The remaining notes are on the crystal's structure and ground state.", "At its size, the gap in r²SCAN+rVV10 is typically 20 to 40% too narrow, by our tests, and can be under half the real one."]}, "run_times": {"this_property": ["Our DFT code, r²SCAN single point, 2 runs (10 atoms): 10 s (36 k-points) and 14 s (147 k-points) on 4 vCPUs (AMD EPYC).", "Our DFT code, r²SCAN single point with band energies, 2 runs (10 atoms, 36 k-points): 8 s (bands at 8 k-points) and 21 s (bands at 63 k-points) on 4 vCPUs (AMD EPYC).", "Our DFT code, HSE06 single point with band energies (10 atoms, 75 k-points, bands at 1 k-point): 2.1 min on 16 vCPUs (Intel Xeon).", "Our DFT code, r²SCAN single point with band energies (10 atoms, 75 k-points, bands at 4 k-points): 10 s on 4 vCPUs (Intel Xeon).", "Our DFT code, r²SCAN DFPT Γ-point phonons, permittivity and Born charges with their ground state (10 atoms, 96 k-points, further k-points of its own for the field's response): 40 s on 16 vCPUs (Intel Xeon).", "pydefect, finite-size charge corrections, 13 runs: 1 to 2 s each on 4 vCPUs, summing to 23 s.", "Its runs, timed or not, include those on the perfect crystal, and the semilocal search for the defect's structures."]}}